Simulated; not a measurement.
{"formula": "CrCoRh4Ga2", "space_group": "P4/mmm", "property": "magnetic ground state among collinear orders", "method": {"name": "r²SCAN", "program": "dft", "known_error": "On metals of V to Ni other than oxides and halides in our tests, it told rightly whether a magnet has a net moment or is an antiferromagnet in 82 of 96, made strong magnets' net moments 14% too large on average, and gave moments to 13 of 22 that have no magnetic order. Its competing phases and elements may have used any of our builds. Put on one zero, their energies agreed within 0.13 meV per atom in nine of ten, but about one magnetic run in fifty ended in another state."}, "notes": ["The moments are spins alone, and a site's is that within a sphere whose radius is about 0.4 of its atom's shortest bond.", "A label such as Ga1 counts that element's sites, in the structure's order.", "The polarisation is averaged over about 0.1 eV.", "Moments that are too large can reverse the polarisation's sign, as they do in iron.", "r²SCAN puts the magnetic metals Cr, Fe and Co too low in energy beside many of their compounds, so one that has been made can seem unstable, most of all where that element is among its competing phases.", "In our tests r²SCAN made most magnetic metals' net moments too large, a few by over half. A weak moment can be several times too large, and even a large one may not be real."], "caution": "Some of these results are doubtful; see the notes after them.", "structure": {"cell": {"a": 4.212, "c": 5.997}, "sites": [["Cr", "1a", 0, 0, 0], ["Co", "1d", 0.5, 0.5, 0.5], ["Rh", "4i", 0, 0.5, 0.2492], ["Ga", "1b", 0, 0, 0.5], ["Ga", "1c", 0.5, 0.5, 0]], "relaxed_in": "r²SCAN", "starting_structure": "a calculated one from the Open Quantum Materials Database"}, "values": {"magnetic_order": "ferromagnetic", "kind_of_order_is_decided_in_this_method": true, "net_moment_μB_per_formula_unit": 5.14, "magnetisation_T": 0.56, "site_moments_μB": {"Cr": 2.45, "Co": 2.05, "Rh": 0.2, "Ga1": -0.03}, "spin_polarisation_at_fermi_level_percent": 75, "list_of_orders": [{"order": "parallel spins", "energy_meV_per_magnetic_atom": 0}, {"order": "spins opposed in all of the Cr–Cr pairs at 4.21 Å, half of the Co–Cr pairs at 4.23 Å and all of the Cr–Cr pairs at 6.00 Å", "energy_meV_per_magnetic_atom": 12.3}, {"order": "spins opposed in 1/4 of the Cr–Cr pairs at 4.21 Å, 1/4 of the Co–Cr pairs at 4.23 Å and half of the Cr–Cr pairs at 6.00 Å", "energy_meV_per_magnetic_atom": 22}, {"order": "Co opposed to Cr (spins opposed in none of the Cr–Cr pairs at 4.21 Å, all of the Co–Cr pairs at 4.23 Å and none of the Cr–Cr pairs at 6.00 Å)", "energy_meV_per_magnetic_atom": 37}]}, "ground_state": {"method": "r²SCAN", "program": "dft", "energy_above_hull_meV_per_atom": 10}, "notes_on_the_results": {"notes": ["By their coarse meshes of k-points, the list's energies can be several meV off.", "This is the lowest state found from 11 collinear starts. The list's distances and energies, per Cr or Co atom, are from rougher runs with fewer k-points, on the structure relaxed from parallel spins. With the two compared states relaxed and with the full k-points, the best other state of short period (spins opposed in none of the Cr–Cr pairs at 4.21 Å, half of Co–Cr at 4.23 Å and all of Cr–Cr at 6.00 Å) lies 25 meV per Cr or Co atom higher. An order that turns over less often, as with two layers up and two down, or unevenly, as with one spin in four, lies closer to parallel spins, at +9.6 meV per Cr or Co atom with the full k-points, but isn't counted as the best other state. At least one more order whose period is longer than the shortest in its direction lies closer too, and isn't counted either. The list leaves out further states, from +29 up."]}}